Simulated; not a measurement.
{"series": "F on O's site in different crystals, at a charge of +1, as a scatterer of heat", "what_changes": "the host, in order of its own conductivity", "about": "These values are gathered from the members' own records, and the series may have further members that aren't given here. A pair of members is compared in the methods that have both. The methods disagree on it if two put it in opposite orders, each by more than any stated margin, and it's otherwise too close to tell if one is within that margin. Signs are counted likewise. A percentage is null where the mean size is within the margin. Agreement between methods doesn't show that they're right.", "quantities": [{"quantity": "the thermal resistivity that 1e20 defects per cm³ add at 300 K, in m K/kW", "methods_and_checks": ["Each value is from VASP's force constants in that method, our T-matrix for one defect, and phono3py's Boltzmann equation, with our own sum over the three lowest branches. HSE06 and PBEsol take part of their force constants from r²SCAN, so the three aren't independent. Scattering by free carriers is left out, and for dopants that give them the measured added resistivity is typically four times r²SCAN's. For other impurities r²SCAN's is typically off by a factor of 1.6, either way. Both missed our pass mark of 1.5. Defects nearly always lower the conductivity, so the tally of signs says little here."], "members": [{"member": "monoclinic ZrO2", "note": "It's at 4e (0.4302, 0.1654, 0.6567).", "r²SCAN": 3.11, "HSE06": 3.25, "PBEsol": 2.98}, {"member": "In2O3", "r²SCAN": 2.19, "HSE06": 2.35, "PBEsol": 2.36}, {"member": "monoclinic HfO2", "note": "It's at 4e (0.4295, 0.1655, 0.6568).", "r²SCAN": 3.09, "HSE06": 3.16, "PBEsol": 2.99}, {"member": "α-Ga2O3", "r²SCAN": 1.95, "HSE06": 2.12, "PBEsol": 2.06}, {"member": "β-Ga2O3", "note": "It's at 4i (0.1647, 0, 0.6094).", "r²SCAN": 3.17, "HSE06": 3.41, "PBEsol": 3.41}, {"member": "ordered InGaZnO4", "note": "It's at 3a (0, 0, 0.3548).", "r²SCAN": 5.75, "HSE06": 5.71, "PBEsol": 6.11}, {"member": "Al2O3", "r²SCAN": 1.84, "HSE06": 1.82, "PBEsol": 1.87}, {"member": "ZnO", "r²SCAN": 4.65, "HSE06": 4.34, "PBEsol": 4.75}, {"member": "SnO2", "r²SCAN": 2.01, "HSE06": 2.04, "PBEsol": 2.25}, {"member": "MgO", "r²SCAN": 1.96, "HSE06": 2.01, "PBEsol": 2.17}, {"member": "rutile GeO2", "r²SCAN": 1.86, "HSE06": 1.84, "PBEsol": 1.87}, {"member": "BeO", "r²SCAN": 1.46, "HSE06": 1.4, "PBEsol": 1.36}], "agreement": {"all methods": {"on_each_member's_sign": {"agree": 12, "disagree": 0}, "on_each_pair's_order": {"agree": 62, "disagree": 3, "too_close_to_tell": 1}}, "HSE06 against r²SCAN": {"on_each_member's_sign": {"agree": 12, "disagree": 0}, "on_each_pair's_order": {"agree": 64, "disagree": 2}, "mean_difference": 0.0342, "mean_absolute_difference_as_percent_of_the_mean_size": 4.0, "mean_absolute_difference_in_changes_between_members_as_percent_of_their_mean_size": 11.7}, "PBEsol against r²SCAN": {"on_each_member's_sign": {"agree": 12, "disagree": 0}, "on_each_pair's_order": {"agree": 64, "disagree": 1, "too_close_to_tell": 1}, "mean_difference": 0.095, "mean_absolute_difference_as_percent_of_the_mean_size": 5.4, "mean_absolute_difference_in_changes_between_members_as_percent_of_their_mean_size": 13.5}}}, {"quantity": "the fall in the conductivity, as a mean over directions, at 300 K with 1e20 defects per cm³, in per cent", "methods_and_checks": ["Each value is from VASP's force constants in that method, our T-matrix for one defect, and phono3py's Boltzmann equation, with our own sum over the three lowest branches. HSE06 and PBEsol take part of their force constants from r²SCAN, so the three aren't independent. Scattering by free carriers is left out, and for dopants that give them the measured added resistivity is typically four times r²SCAN's. For other impurities r²SCAN's is typically off by a factor of 1.6, either way. Both missed our pass mark of 1.5. Defects nearly always lower the conductivity, so the tally of signs says little here."], "members": [{"member": "monoclinic ZrO2", "note": "It's at 4e (0.4302, 0.1654, 0.6567).", "r²SCAN": 3.3, "HSE06": 3.4, "PBEsol": 3.1}, {"member": "In2O3", "r²SCAN": 2.7, "HSE06": 2.8, "PBEsol": 2.8}, {"member": "monoclinic HfO2", "note": "It's at 4e (0.4295, 0.1655, 0.6568).", "r²SCAN": 3.9, "HSE06": 4.0, "PBEsol": 3.8}, {"member": "α-Ga2O3", "r²SCAN": 3.1, "HSE06": 3.0, "PBEsol": 3.0}, {"member": "β-Ga2O3", "note": "It's at 4i (0.1647, 0, 0.6094).", "r²SCAN": 5.7, "HSE06": 5.3, "PBEsol": 5.5}, {"member": "ordered InGaZnO4", "note": "It's at 3a (0, 0, 0.3548).", "r²SCAN": 12.4, "HSE06": 12.7, "PBEsol": 12.5}, {"member": "Al2O3", "r²SCAN": 6.7, "HSE06": 6.3, "PBEsol": 6.3}, {"member": "ZnO", "r²SCAN": 17.5, "HSE06": 18.3, "PBEsol": 17.3}, {"member": "SnO2", "r²SCAN": 8.7, "HSE06": 8.9, "PBEsol": 8.0}, {"member": "MgO", "r²SCAN": 9.0, "HSE06": 9.4, "PBEsol": 9.9}, {"member": "rutile GeO2", "r²SCAN": 9.0, "HSE06": 8.7, "PBEsol": 7.7}, {"member": "BeO", "r²SCAN": 33.7, "HSE06": 34.5, "PBEsol": 33.3}], "agreement": {"margin": 1.0, "all methods": {"on_each_member's_sign": {"agree": 12, "disagree": 0}, "on_each_pair's_order": {"agree": 56, "disagree": 0, "too_close_to_tell": 10}}, "HSE06 against r²SCAN": {"on_each_member's_sign": {"agree": 12, "disagree": 0}, "on_each_pair's_order": {"agree": 57, "disagree": 0, "too_close_to_tell": 9}, "mean_difference": 0.133, "mean_absolute_difference_as_percent_of_the_mean_size": 3.5, "mean_absolute_difference_in_changes_between_members_as_percent_of_their_mean_size": 5.5}, "PBEsol against r²SCAN": {"on_each_member's_sign": {"agree": 12, "disagree": 0}, "on_each_pair's_order": {"agree": 56, "disagree": 0, "too_close_to_tell": 10}, "mean_difference": -0.208, "mean_absolute_difference_as_percent_of_the_mean_size": 4.1, "mean_absolute_difference_in_changes_between_members_as_percent_of_their_mean_size": 6.4}}}, {"quantity": "the guest's mean stiffness against being moved alone, as a change in per cent from that of the atom that it replaces", "methods_and_checks": ["Each value is from VASP's force constants in that method, our T-matrix for one defect, and phono3py's Boltzmann equation, with our own sum over the three lowest branches. HSE06 and PBEsol take part of their force constants from r²SCAN, so the three aren't independent. Scattering by free carriers is left out, and for dopants that give them the measured added resistivity is typically four times r²SCAN's. For other impurities r²SCAN's is typically off by a factor of 1.6, either way. Both missed our pass mark of 1.5."], "members": [{"member": "monoclinic ZrO2", "note": "It's at 4e (0.4302, 0.1654, 0.6567).", "r²SCAN": -38.0, "HSE06": -40.0, "PBEsol": -39.0}, {"member": "In2O3", "r²SCAN": -51.0, "HSE06": -53.0, "PBEsol": -52.0}, {"member": "monoclinic HfO2", "note": "It's at 4e (0.4295, 0.1655, 0.6568).", "r²SCAN": -41.0, "HSE06": -42.0, "PBEsol": -41.0}, {"member": "α-Ga2O3", "r²SCAN": -52.0, "HSE06": -52.0, "PBEsol": -51.0}, {"member": "β-Ga2O3", "note": "It's at 4i (0.1647, 0, 0.6094).", "r²SCAN": -58.0, "HSE06": -59.0, "PBEsol": -58.0}, {"member": "ordered InGaZnO4", "note": "It's at 3a (0, 0, 0.3548).", "r²SCAN": -62.0, "HSE06": -62.0, "PBEsol": -62.0}, {"member": "Al2O3", "r²SCAN": -51.0, "HSE06": -51.0, "PBEsol": -51.0}, {"member": "ZnO", "r²SCAN": -67.0, "HSE06": -68.0, "PBEsol": -67.0}, {"member": "SnO2", "r²SCAN": -54.0, "HSE06": -54.0, "PBEsol": -53.0}, {"member": "MgO", "r²SCAN": -52.0, "HSE06": -55.0, "PBEsol": -55.0}, {"member": "rutile GeO2", "r²SCAN": -55.0, "HSE06": -54.0, "PBEsol": -53.0}, {"member": "BeO", "r²SCAN": -59.0, "HSE06": -61.0, "PBEsol": -60.0}], "agreement": {"margin": 2.0, "all methods": {"on_each_member's_sign": {"agree": 12, "disagree": 0}, "on_each_pair's_order": {"agree": 48, "disagree": 0, "too_close_to_tell": 18}}, "HSE06 against r²SCAN": {"on_each_member's_sign": {"agree": 12, "disagree": 0}, "on_each_pair's_order": {"agree": 50, "disagree": 0, "too_close_to_tell": 16}, "mean_difference": -0.917, "mean_absolute_difference_as_percent_of_the_mean_size": 2.0, "mean_absolute_difference_in_changes_between_members_as_percent_of_their_mean_size": 14.6}, "PBEsol against r²SCAN": {"on_each_member's_sign": {"agree": 12, "disagree": 0}, "on_each_pair's_order": {"agree": 48, "disagree": 0, "too_close_to_tell": 18}, "mean_difference": -0.167, "mean_absolute_difference_as_percent_of_the_mean_size": 1.6, "mean_absolute_difference_in_changes_between_members_as_percent_of_their_mean_size": 15.1}}}]}